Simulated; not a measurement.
{"formula": "Mn3Sn", "space_group": "Fm-3m", "property": "magnetocrystalline anisotropy and orbital moments", "method": {"name": "r²SCAN with spin–orbit coupling, by second variation with a local stand-in for r²SCAN's exchange–correlation kernel in the spins' response", "program": "dft", "known_error": "We haven't tested its orbital moments against measurements."}, "notes": ["Orbital moments are means over a site's atoms, within atomic spheres, in second variation, and positive where parallel to the atom's spin.", "The finest k-mesh has 512 points, with 49 empty bands and a smearing of 0.1 eV.", "The remaining notes are on the crystal's structure and ground state.", "r²SCAN can give a metal moments that are too large, or that the real one lacks, and can choose the wrong order.", "r²SCAN's large moments on Mn made several metals' volumes over 5% too large in our tests."], "structure": {"cell": {"a": 6.394}, "sites": [["Mn", "4a", 0, 0, 0], ["Mn", "8c", 0.25, 0.25, 0.25], ["Sn", "4b", 0.5, 0.5, 0.5]], "relaxed_in": "r²SCAN", "starting_structure": "a calculated one from the Alexandria database"}, "values": {"anisotropy_constant_MJ_per_m3": null, "spin_magnetisation_T": 0.6, "orbital_moments_μB": {"spins along a": {"Mn1": 0.007, "Mn2": 0.014}}}, "ground_state": {"method": "r²SCAN", "program": "dft", "energy_above_hull_meV_per_atom": 39, "magnetic_order": "ferrimagnetic"}, "notes_on_the_results": {"notes": ["In the calculated order, spins are opposed in all of the Mn1–Mn2 pairs at 2.77 Å and in none of the Mn2–Mn2 pairs at 3.20 Å. An element's sites are numbered as they come in the structure. The real crystal's pattern can be another.", "Spin–orbit coupling is added to the collinear state by second variation. In r²SCAN the spin moments within atomic spheres are Mn1 −3.98, Mn2 3.73, Sn −0.07 μB.", "The crystal and its order are cubic, so to second order in the coupling no direction is favoured. The fourth-order constant that is left isn't calculated. In a metal it is usually some hundredths of a MJ/m³, but can be much more where an atom has a large orbital moment.", "The remaining notes are on the crystal's structure and ground state.", "The crystal lies 39 meV per atom above another structure of this formula, one built by analogy with a form of Ni₃Sn, in space group Pm-3m.", "Another structure of this formula, a measured one (COD 1522909) in space group P6_3/mmc, lies 22 meV per atom below the crystal."]}, "run_times": {"this_property": ["r²SCAN single point with force-theorem magnetic anisotropy (4 atoms, 8×8×8 k-mesh, spin-polarised): 14 s on 4 vCPUs (AMD EPYC)."]}}